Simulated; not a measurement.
{"subject": "Segregation of Ni in place of Si to the Σ5 (310)[001] symmetric tilt boundary of NiSi2 (fluorite)", "series": ["Guests in place of Si at the Σ5 (310)[001] symmetric tilt boundary of NiSi2 (fluorite), in which the guest changes", "Ni in place of Si at the grain boundaries of NiSi2 (fluorite), in which the boundary changes"], "method": "Plane-wave PAW r²SCAN in our DFT code, at a cutoff of 480 eV, with no spin–orbit coupling, zero-point energy or entropy. The periodic cell has 168 sites and one guest for every 0.92 nm² of the boundary, 10.1 Å from its images. Its size is fixed, and its second boundary, whose atoms are held, is 12.3 Å away. The learned potential PET-MAD proposed forms at the boundary from 91 starts. r²SCAN relaxed 7 of those forms, mostly the likeliest to be lowest. The perfect crystal, in a cell of 96 sites, was searched likewise. A guest beside a vacancy wasn't tried, and a large one may lie lower there. Relaxations ran to 0.015 eV/Å, looser than the program's default, on 4 k-points with a Gaussian smearing of 0.25 eV. Each energy is a single point on 28 k-points, at a smearing of 0.15 eV, with a search for lower electronic states, extrapolated to no smearing. In those the program solves a few k-points and interpolates to the rest, which isn't its default, and the search's trials take a coarser mesh. The other cells' meshes are about as dense. The other methods are such single points on r²SCAN's lowest structures, scaled to their own volume of NiSi2: PBEsol (360 eV, lengths × 1.0007) and RPBE (360 eV, lengths × 1.0174). Neighbours are an element's atoms up to 1.25 times as far as its nearest. A segregation energy is a form's energy less that of the guest's lowest form in the perfect crystal, so a negative one means that the boundary binds it. Whether the guest would dissolve or precipitate isn't tested.", "known_errors": "In our tests on 6 cases in conducting compounds, twice the area moved the lowest segregation energy by 0.03 eV on average (3% of the mean size, and at most 0.05 eV), and the change in the work of separation by 0.02 eV on average (2% of the mean size, and at most 0.03 eV). Harder searches on other potentials found a form over 0.05 eV lower, in the bulk or at the boundary, in 1 of 20 random cases, and on the faces in 1 of 20. The wider cells were of NiAl, RuAl and TiN, the searches were in those, ZrN and TaN, and neither had a silicide or an antisite. ", "lab_check": "Too few measurements could be compared to pass or fail our segregation energies in conducting compounds. Against the only one, a loosely measured free energy in NiAl, r²SCAN bound the guest too strongly, by 438% of the measured size.", "clean_boundary": {"method": "r²SCAN", "crystal": "fluorite", "sigma": 5, "disorientation_deg": 36.87, "energy_J_m2": 0.841, "excess_volume_A": 0.36, "roomiest_hole_radius_A": 2.58, "roomiest_hole_radius_in_the_bulk_A": 2.33, "repeat_in_coincidence_cells": 1, "found_by": "A search of 4,698 trials on interatomic potentials, ranked by the learned PET-MAD, varied the grains' slide, the boundary's number of atoms and its repeat, at the crystal's composition. r²SCAN relaxed the lowest candidates, and this is the lowest of those that ended soundly, or the simplest that ties with it."}, "in_the_perfect_crystal": [{"form": "in place of Si", "r²SCAN": {"site_without_the_guest": {"neighbours": "4 Ni at a mean 2.33 Å and 6 Si at a mean 2.69 Å", "Voronoi_volume_A3": 14.0}, "guest_to_neighbours_A": {"Ni": [2.49, 2.49, 2.5, 2.5], "Si": [2.53, 2.54, 2.54, 2.54, 2.54, 2.54]}, "guest_Voronoi_volume_A3": 13.4, "largest_move_of_the_host_A": 0.16, "guest_Bader_charge_e": -0.08}}], "at_the_boundary": [{"form": "in place of Si, 2.1 Å from the plane", "such_places_per_nm2": 2.18, "r²SCAN": {"site_without_the_guest": {"neighbours": "3 Ni at a mean 2.27 Å and 6 Si at a mean 2.63 Å", "Voronoi_volume_A3": 14.0}, "guest_off_that_site_A": 0.37, "guest_to_neighbours_A": {"Si": [2.23, 2.35, 2.37, 2.52, 2.73], "Ni": [2.43, 2.51, 2.6, 2.91]}, "guest_Voronoi_volume_A3": 13.6, "largest_move_of_the_host_A": 0.29, "guest_Bader_charge_e": -0.25, "segregation_energy_eV": 0.26}}, {"form": "in place of Si, 1.2 Å from the plane", "such_places_per_nm2": 2.18, "r²SCAN": {"site_without_the_guest": {"neighbours": "3 Ni at a mean 2.33 Å and 6 Si at a mean 2.72 Å", "Voronoi_volume_A3": 16.0}, "guest_off_that_site_A": 0.52, "guest_to_neighbours_A": {"Si": [2.31, 2.33, 2.44, 2.63, 2.74], "Ni": [2.55, 2.56, 2.71, 2.87]}, "guest_Voronoi_volume_A3": 15.0, "largest_move_of_the_host_A": 0.3, "guest_Bader_charge_e": -0.12, "segregation_energy_eV": 0.4}}, {"form": "in place of Si, 1.8 Å from the plane", "such_places_per_nm2": 2.18, "r²SCAN": {"site_without_the_guest": {"neighbours": "3 Ni at a mean 2.31 Å and 6 Si at a mean 2.65 Å", "Voronoi_volume_A3": 14.9}, "guest_to_neighbours_A": {"Si": [2.35, 2.43, 2.44, 2.45, 2.6, 2.64], "Ni": [2.48, 2.49, 2.5]}, "guest_Voronoi_volume_A3": 13.8, "largest_move_of_the_host_A": 0.21, "guest_Bader_charge_e": -0.15, "segregation_energy_eV": 0.42}}, {"form": "in place of Si, on the plane (the roomiest site)", "such_places_per_nm2": 2.18, "r²SCAN": {"site_without_the_guest": {"neighbours": "1 Ni at a mean 2.19 Å and 4 Si at a mean 2.41 Å", "Voronoi_volume_A3": 16.1}, "guest_to_neighbours_A": {"Si": [2.24, 2.24, 2.26, 2.33, 2.72], "Ni": [2.36]}, "guest_Voronoi_volume_A3": 14.2, "largest_move_of_the_host_A": 0.24, "guest_Bader_charge_e": -0.59, "segregation_energy_eV": 0.55}}, {"form": "in place of Si, 1.0 Å from the plane", "such_places_per_nm2": 2.18, "r²SCAN": {"site_without_the_guest": {"neighbours": "3 Ni at a mean 2.33 Å and 6 Si at a mean 2.64 Å", "Voronoi_volume_A3": 14.8}, "guest_to_neighbours_A": {"Si": [2.29, 2.37, 2.37, 2.4, 2.53, 2.77], "Ni": [2.43, 2.46, 2.58]}, "guest_Voronoi_volume_A3": 13.3, "largest_move_of_the_host_A": 0.49, "guest_Bader_charge_e": -0.27, "segregation_energy_eV": 0.61}}, {"form": "in place of Si, 2.7 Å from the plane", "such_places_per_nm2": 2.18, "r²SCAN": {"site_without_the_guest": {"neighbours": "4 Ni at a mean 2.33 Å and 6 Si at a mean 2.69 Å", "Voronoi_volume_A3": 13.9}, "guest_to_neighbours_A": {"Si": [2.41, 2.45, 2.47, 2.51, 2.67, 2.75], "Ni": [2.46, 2.48, 2.5, 2.53]}, "guest_Voronoi_volume_A3": 13.3, "largest_move_of_the_host_A": 0.24, "guest_Bader_charge_e": -0.1, "segregation_energy_eV": 0.79}}, {"form": "in place of Si, 3.6 Å from the plane (the tightest site)", "such_places_per_nm2": 2.18, "r²SCAN": {"site_without_the_guest": {"neighbours": "4 Ni at a mean 2.30 Å and 6 Si at a mean 2.69 Å", "Voronoi_volume_A3": 13.7}, "guest_to_neighbours_A": {"Ni": [2.4, 2.46, 2.47, 2.47], "Si": [2.43, 2.45, 2.57, 2.58, 2.6, 2.61]}, "guest_Voronoi_volume_A3": 13.2, "largest_move_of_the_host_A": 0.21, "guest_Bader_charge_e": -0.07, "segregation_energy_eV": 0.87}}], "lowest_form": {"segregation_energy_eV": {"r²SCAN": 0.26, "PBEsol": 0.19, "RPBE": 0.07}, "agreement": "The methods agree on the sign. In r²SCAN, PBEsol and RPBE the guest prefers the bulk. They span 0.19 eV, or 73% of the largest.", "second_code": "On the same structures and the relaxations' k-points, VASP's r²SCAN differs from our DFT code's by +0.054 eV, or 20.8% of the value."}, "cohesion": {"method": "The cell is parted at the weakest cut that was found for the clean boundary (others may be as weak) by 13 Å of vacuum, with a dipole correction, and relaxed. The change in the work of separation is the guest's energy on the faces less that in its lowest form at the boundary (Rice and Wang's measure), so a positive one strengthens it and a negative one embrittles it. This is ideal brittle parting, with no plasticity, and it matters only as far as the guest gathers there. r²SCAN relaxed 4 of the potential's forms on the faces.", "lab_check": "Too few measurements could be compared to pass or fail our changes to cohesion in conducting compounds. r²SCAN had the right sign for 0 of 2 guests that mechanical tests find to strengthen NiAl's boundaries, or for 2 of 2 with the guest left where the cut finds it. No other compound was checked.", "doubts": ["Some of these results are doubtful; see the notes after them."], "with_the_guest_in_its_lowest_form_on_or_just_under_either_face": {"form": "1.6 Å beneath the outermost plane of a face that ends in Si, though open to the vacuum, with one Si site left empty 2.6 Å away", "r²SCAN": {"site_without_the_guest": {"neighbours": "3 Si at a mean 2.38 Å and 1 Ni at a mean 2.59 Å"}, "guest_off_that_site_A": 2.63, "guest_to_neighbours_A": {"Si": [2.24, 2.28, 2.33, 2.42], "Ni": [2.5, 2.5]}, "largest_move_of_the_host_A": 0.96, "guest_Bader_charge_e": -0.33, "change_in_work_function_eV": 0.14}, "at_this_coverage": {"r²SCAN": {"J_m2": 0.0, "percent_of_the_clean_work": 0.1}}}, "with_the_guest_left_where_that_cut_finds_it": "That cut misses the guest, which stays 3.4 Å under a face.", "notes_on_the_results": {"doubts": ["A form that counts on the faces moves three or more of the host's atoms by over 0.6 Å in this narrow cell, so its energy may depend on the coverage. ", "So its faces are metastable, and the value of a guest that disturbs them is unsure by up to about 0.9 eV."]}}, "structure": {"about": "The lowest form at the boundary, relaxed in r²SCAN, in Å, from the guest outwards. The boundary is normal to z.", "cell": [[5.386, 8.516, 0.0], [-5.386, 8.516, 0.0], [0.0, 0.0, 24.56]], "atoms": "Ni 0.00 0.00 0.00; Si 0.52 -0.11 -2.17; Si 0.38 -2.19 -0.78; Si -2.36 0.19 0.10; Ni -1.16 1.19 1.77; Ni 1.69 -1.55 1.02; Si 0.22 -0.57 2.44; Ni 1.66 1.71 -1.04; Si 0.28 2.65 0.60; Si 2.87 0.17 0.05; Ni -2.04 -0.26 -2.07; Si -2.45 -2.19 -0.84; Si -2.42 -0.58 2.61; Si 0.27 -3.19 1.72; Si 2.92 -2.19 -0.90; Si 0.53 2.30 -2.96; Si -2.49 2.82 0.67; Ni 3.15 -0.20 -2.18; Si 0.26 1.95 3.35; Ni 1.64 -2.09 -2.85; Si 2.98 -0.62 2.58; Ni -1.05 -3.88 -0.02; Ni -0.78 0.64 -3.94; Si 2.92 2.81 0.65; Si -2.34 1.99 -2.84; Ni -3.77 -1.50 1.03; Ni -3.80 1.61 -1.00; Ni -1.10 -2.30 3.41; Si -2.41 -3.21 1.69; Si -1.07 3.85 -2.07; Ni 1.62 0.25 4.24; Si -2.46 1.96 3.40; Si 3.05 2.06 -2.88; Ni 1.62 3.60 2.51; Si 2.99 -3.23 1.70; Ni -1.05 4.62 -0.03; Ni 4.31 1.08 1.66; Si 0.47 -1.14 -4.63; Si 2.95 1.93 3.31; Si -2.24 -1.09 -4.41; Si -5.08 0.15 0.16; Ni -3.76 -2.03 -2.82; Si -1.04 -4.63 -2.07; Si 0.26 -1.44 5.06; Si 0.45 -3.73 -3.80; Si 0.26 5.28 1.71; Si 3.12 -1.10 -4.46; Si -5.17 -0.22 -2.17; Ni -3.79 0.25 4.30; Si 0.30 -5.70 0.65; Ni 1.59 -4.90 2.54; Si -2.35 -3.63 -3.80; Si 0.49 1.46 -5.58; Si 0.26 -4.00 4.21; Si -2.42 -1.45 5.11; Ni -1.08 2.81 5.05; Ni 1.82 3.13 -4.71; Si 0.27 1.13 5.91; Si 2.95 -1.45 5.11; Ni 4.57 0.65 -3.97; Si 3.04 -3.65 -3.81; Si -2.19 1.44 -5.53; Si 0.44 4.81 -3.79; Si 0.29 4.48 4.21; Ni -0.91 -2.83 -5.47; Si 0.42 6.20 -0.81; Si -2.45 -4.01 4.21; Si -2.40 1.12 5.93; Si 3.17 1.46 -5.55; Ni 1.84 -0.27 -6.33; Si -2.46 4.49 4.22; Si 2.98 1.11 5.91; Ni -1.03 -0.58 6.78; Ni 1.57 -3.13 5.93; Si 0.52 -6.24 -2.95; Ni -1.09 6.18 3.45; Ni -3.53 -0.28 -6.32; Si 0.27 -6.59 3.33; Ni 1.83 -5.43 -4.70; Si 0.46 -1.95 -7.14; Si 0.44 3.99 -6.35; Si 0.26 3.65 6.73; Ni -1.09 -5.72 5.00; Ni -0.88 2.32 -7.27; Si -2.22 -1.96 -7.15; Si 0.44 -4.53 -6.33; Si -2.22 3.98 -6.34; Ni -0.91 5.69 -5.48; Ni 1.62 1.99 7.56; Si -2.45 3.67 6.71; Si 3.16 -1.95 -7.14; Ni 4.33 -0.58 6.78; Si 0.49 0.61 -8.05; Si -2.22 -4.53 -6.35; Si 0.31 -2.31 7.81; Ni 1.59 5.37 5.93; Si 2.95 3.66 6.70; Si -2.41 -2.28 7.60; Si 0.25 -4.86 6.72; Si 0.24 7.88 2.64; Si -2.24 0.61 -8.05; Si 0.40 0.22 8.45; Si 2.96 -2.28 7.60; Si 3.14 0.61 -8.06; Ni -3.78 2.00 7.57; Si 0.26 7.05 5.13; Si 0.47 7.39 -4.64; Si -2.38 0.32 8.47; Ni -0.87 -1.09 -8.83; Ni 1.79 -3.66 -7.99; Si 3.00 0.32 8.47; Si 0.49 -7.07 -5.58; Ni -1.14 -4.06 8.32; Si -4.89 0.61 -8.04; Si 0.25 -7.38 5.93; Si 0.46 3.17 -8.95; Ni -1.14 4.46 8.32; Ni 1.80 4.86 -8.00; Ni -0.88 -6.20 -7.27; Ni 1.83 -1.35 9.42; Si 0.47 6.56 -7.14; Si -2.25 3.17 -8.94; Si -4.99 0.22 8.45; Si 0.41 3.08 9.41; Ni 4.52 -1.09 -8.82; Si 0.31 6.20 7.81; Si 3.14 3.17 -8.94; Ni 1.80 1.50 -9.76; Si -2.47 2.82 9.33; Si 0.43 -2.81 -9.67; Ni -3.55 -1.35 9.42; Si 2.92 2.82 9.33; Si -2.22 -2.78 -9.64; Si -0.86 1.24 10.20; Si 0.46 -5.34 -8.94; Ni -3.59 1.50 -9.75; Si 3.17 -2.78 -9.63; Si 0.43 -0.20 -10.58; Ni 0.25 -3.17 10.11; Si -2.23 -0.21 -10.54; Si -2.24 -3.20 10.09; Si 0.41 -5.44 9.41; Si 3.16 -0.21 -10.54; Si 3.14 -3.20 10.09; Si 4.52 1.24 10.20; Si 0.43 5.71 -9.68; Ni -0.90 4.01 -10.62; Ni 0.25 5.34 10.11; Si 0.49 -1.22 11.39; Ni 1.80 -1.91 -11.24; Ni -0.89 -4.50 -10.61; Si -4.96 -0.20 -10.58; Si -2.42 -1.08 11.45; Si 0.48 2.29 -11.63; Si 2.96 -1.08 11.45; Ni 1.84 3.47 11.27; Ni -3.59 -1.91 -11.25; Si -2.28 2.29 -11.63; Si 3.11 2.29 -11.64; Ni -0.92 0.46 12.24; Ni 1.84 -5.05 11.27; Si 0.45 -3.57 -12.24; Si -2.28 -3.56 -12.13; Si 3.10 -3.56 -12.13; Ni 4.47 0.46 12.24; Si 0.48 -6.23 -11.62; Si 0.45 4.94 -12.24; Si 0.49 7.29 11.39"}, "run_times": ["relaxations with the learned potential PET-MAD, which propose the guest's sites, 3 runs (96 to 168 atoms): 39 to 816 s each on 16 vCPUs (AMD EPYC).", "r²SCAN relaxation in our DFT code, 9 runs (96 to 168 atoms): 52 to 573 s each on 8 vCPUs (AMD EPYC, Intel Xeon).", "r²SCAN single point, with a search for lower electronic states, in our DFT code (96 atoms): 416 s on 8 vCPUs (AMD EPYC).", "r²SCAN single point, with a search for lower electronic states, in our DFT code, 10 runs (96 to 168 atoms): 21 to 51 s each on one H200.", "PBEsol stresses of the perfect crystal, for its lattice, in our DFT code (3 atoms): 6 s on 16 vCPUs (AMD EPYC).", "PBEsol single point, with a search for lower electronic states, in our DFT code, 2 runs (96 atoms): 155 to 210 s each on 8 vCPUs (AMD EPYC).", "RPBE stresses of the perfect crystal, for its lattice, in our DFT code (3 atoms): 6 s on 16 vCPUs (AMD EPYC).", "RPBE single point, with a search for lower electronic states, in our DFT code, 2 runs (96 atoms): 207 to 210 s each on 8 vCPUs (AMD EPYC).", "r²SCAN relaxation in our DFT code, in which at least one calculation stopped for want of memory, 3 runs: 446 to 603 s each on 8 vCPUs (AMD EPYC).", "r²SCAN relaxation in our DFT code, 8 runs (168 atoms): 13 to 28 s each on one H200.", "r²SCAN single point, with a search for lower electronic states, in our DFT code (168 atoms): 38 s on one H100.", "PBEsol single point, with a search for lower electronic states, in our DFT code, 4 runs (168 atoms): 18 to 27 s each on one H200.", "RPBE single point, with a search for lower electronic states, in our DFT code, 4 runs (168 atoms): 23 to 25 s each on one H200.", "r²SCAN relaxation in our DFT code, 2 runs (168 atoms): 336 to 467 s each on 16 vCPUs (AMD EPYC, Intel Xeon 6975P-C).", "r²SCAN relaxation in our DFT code (168 atoms): 16 s on one H100.", "r²SCAN single point, with a search for lower electronic states, in our DFT code (168 atoms): 955 s on 32 vCPUs (AMD EPYC 9755).", "PBEsol single point, with a search for lower electronic states, in our DFT code (168 atoms): 1,518 s on 16 vCPUs (Intel Xeon).", "RPBE single point, with a search for lower electronic states, in our DFT code (168 atoms): 1,403 s on 16 vCPUs (Intel Xeon Platinum 8259CL)."]}